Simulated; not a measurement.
{"formula": "VF3·3H2O", "space_group": "R3m", "property": "orbital make-up of the electronic states", "method": {"name": "r²SCAN+U+rVV10 (U = 1 eV on V), with Löwdin's projections of the states", "program": "our DFT code", "known_error": "In our tests on eleven compounds of Cr to Ni, VASP's U, which acts on other orbitals than our DFT code's, gave the d states 1 to 9 points more of the valence edge, in one made the lowest empty state another band's, and moved the d states' centre up by up to 0.4 eV and the anion's p down by up to 0.6 in the five where those were compared, while another choice of orbitals often changes a share by 10 to 60% of itself."}, "notes": ["Our DFT code projects the states on free atoms' orbitals, made orthogonal by Löwdin's method, and our own script averages over energy, so counts and shares are approximate.", "A shell's centre is the mean energy of the middle 80% of its filled states, over all its element's atoms, and its marks are the means around their 10% and 90% points. Its count includes its share of the bonds, so a formally empty shell has one too.", "What a shell has below the lowest energy that is counted, as in the 2s bands of N, O and F, is left out, so its count can be short.", "Energies are from the valence-band top, and states are counted down to −12 eV. A shell may have gaps between its marks, so its centre is a mean and needn't be a level. Weight in a distant band can pull a mark far out, and the centre too.", "The U lowers the filled states of the shell that it acts on and raises the empty ones, so these figures depend on its size.", "The shares of the highest filled and the lowest empty state are means over any states that are degenerate with them. Those within 0.3 eV can differ, since a flatter band nearby can outweigh that state.", "The rest of the states lies in shells that aren't named, such as most elements' outer s, or in no orbital, as between the atoms. Most metals' empty p shells aren't projected on, so their neighbours' counts and shares take in part of that weight.", "The remaining notes are on the crystal's structure and ground state.", "In our tests on oxides, the gap in r²SCAN with a U missed measured ones by 0.5 eV on average, and was about as often too wide as too narrow.", "r²SCAN+U+rVV10 can choose the wrong magnetic order, or give one to a crystal that really has none."], "caution": "The crystal's structure or ground state is in some doubt; see the notes after the results.", "values": {"filled_shells": {"V 3d": {"electrons_per_atom": 3.0, "centre_eV": -2.05, "lower_mark_eV": -6.1, "upper_mark_eV": 0.0}, "O 2p": {"electrons_per_atom": 5.0, "centre_eV": -5.29, "lower_mark_eV": -9.0, "upper_mark_eV": -2.6}, "H 1s": {"electrons_per_atom": 0.3, "centre_eV": -8.41, "lower_mark_eV": -9.2, "upper_mark_eV": -5.9}, "F 2p": {"electrons_per_atom": 5.6, "centre_eV": -4.27, "lower_mark_eV": -5.9, "upper_mark_eV": -3.3}}, "shares_within_0.3_eV_of_the_valence_band_top_percent": {"V 3d": 82, "F 2p": 11, "O 2p": 5, "H 1s": 1, "the rest": 1}, "shares_within_0.3_eV_of_the_conduction_band_bottom_percent": {"V 3d": 87, "O 2p": 6, "F 2p": 5, "the rest": 1}, "shares_of_the_highest_filled_state_percent": {"V 3d": 81, "F 2p": 12, "O 2p": 5, "H 1s": 1, "the rest": 1}, "shares_of_the_lowest_empty_state_percent": {"V 3d": 87, "O 2p": 6, "F 2p": 5, "the rest": 2}}, "structure": {"cell": {"a": 7.259, "c": 7.666}, "sites": [["V", "3a", 0, 0, 0], ["O", "9b", 0.1308, 0.8692, 0.1509], ["H", "18c", 0.0618, 0.3476, 0.1691], ["F", "9b", 0.2053, 0.7947, 0.5272]], "relaxed_in": "r²SCAN+U+rVV10 (U = 1 eV on V)", "starting_structure": "a calculated one from the Materials Project"}, "ground_state": {"method": "r²SCAN+U+rVV10", "program": "our DFT code", "energy_above_hull_meV_per_atom": 0, "magnetic_order": "antiferromagnetic", "kind_of_order_is_decided_in_this_method": false}, "notes_on_the_results": {"notes": ["The remaining notes are on the crystal's structure and ground state.", "The magnetic order is undecided, since the lowest states are too close to rank with confidence.", "The gap depends on the order: in r²SCAN+U+rVV10 and on the same k-points, another state, with a net moment of 2.0 μB per formula unit, has a gap that is 0.16 eV narrower.", "The electrons with a U may settle in several states, and this is the lowest that a search found in this cell."]}, "run_times": {"this_property": ["Our DFT code, r²SCAN+U+rVV10 single point with density of states (26 atoms, 5×5×5 k-mesh, 10×10×10 k-mesh for the density of states, spin-polarised): 35 s on 16 vCPUs (AMD EPYC)."]}}